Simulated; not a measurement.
{"formula": "Na3Tl5I8", "space_group": "R-3m", "property": "Bader charges", "method": {"name": "r²SCAN+rVV10, with Bader's analysis of the density", "program": "our DFT code", "known_error": "In our tests on over 100 crystals, our DFT code's and VASP's mean charges of an element differed by 0.01 e in the median, and by about 0.3 e at most, in perchlorates, where our DFT code's match a calculation with all the electrons."}, "notes": ["Sites are numbered by element in the order of the structure's list, and are given only where an element's atoms differ by 0.05 e or more.", "A Bader charge is not an oxidation state: in a salt it's usually smaller, and in an alloy it also counts how the atoms share the space.", "Our own script averages the atoms' charges, and gives any maximum of the density on a bond between two like atoms of a non-metal or metalloid to those atoms.", "The values leave out spin–orbit coupling.", "The remaining notes are on the crystal's structure and ground state.", "Without spin–orbit coupling, the gap in r²SCAN+rVV10 of a halide of Tl or Pb is typically about 10% too narrow.", "With spin–orbit coupling a gap in r²SCAN+rVV10 is usually too narrow, so it needn't be nearer the real one than the gap without."], "structure": {"cell": {"a": 9.493, "c": 23.829}, "sites": [["Na", "9d", 0.5, 0, 0.5], ["Tl", "3a", 0, 0, 0], ["Tl", "3b", 0, 0, 0.5], ["Tl", "9e", 0.5, 0, 0], ["I", "6c", 0, 0, 0.2416], ["I", "18h", 0.1604, 0.8396, 0.0895]], "relaxed_in": "r²SCAN+rVV10", "starting_structure": "a calculated one from the Alexandria database"}, "values": {"mean_charges_e": {"Na": 0.87, "Tl": 0.58, "I": -0.69}, "charges_of_unlike_sites_e": {"I1": -0.74, "I2": -0.68}, "mean_basin_volumes_Å3": {"Na": 10.7, "Tl": 33.3, "I": 52.7}}, "ground_state": {"method": "r²SCAN+rVV10", "program": "our DFT code", "energy_above_hull_meV_per_atom": 25, "magnetic_order": "none"}, "run_times": {"this_property": ["Our DFT code, r²SCAN+rVV10 single point with Bader charges (16 atoms, 4×4×4 k-mesh): 53 s on 4 vCPUs (Intel Xeon)."]}}